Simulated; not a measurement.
{"formula": "Cs2HfCl2F4", "space_group": "C2/m", "property": "spin–orbit splittings at the band edges", "method": {"name": "r²SCAN with spin–orbit coupling", "program": "dft", "known_error": "In our tests on 11 semiconductors with no atom heavier than tellurium, r²SCAN's split-off energies were typically 5% under the measured ones (in Carrier and Wei, arXiv:cond-mat/0403409), while its gaps are usually too narrow, and its spin splittings have had only one test against measurement (Sakano et al., arXiv:1205.3005)."}, "notes": ["The bands, and so the gap, were made self-consistent with spin–orbit coupling, with no atom moved.", "The crystal has an inversion, which with time reversal keeps every level twofold, so no band's spins are split.", "Coordinates of k are in the reciprocal axes of the conventional cell.", "The remaining notes are on the crystal's structure and ground state.", "The gap of a halide in r²SCAN+rVV10 is typically 25 to 35% too narrow, by our tests."], "values": {"r²SCAN_gap_without_the_coupling_eV": 6.3, "r²SCAN_gap_with_the_coupling_eV": 6.19, "valence_top_at": "zone-boundary point k = (0, 0, 0.5)", "conduction_bottom_at": "Γ", "valence_spin_splitting_meV": 0, "valence_spin_splitting_coefficient_α_eV_Å": 0, "conduction_spin_splitting_meV": 0, "conduction_spin_splitting_coefficient_α_eV_Å": 0}, "structure": {"cell": {"a": 12.27, "b": 6.645, "c": 5.251, "beta": 93.71}, "sites": [["Cs", "4i", 0.3595, 0, 0.3231], ["Hf", "2a", 0, 0, 0], ["Cl", "4i", 0.1781, 0, 0.7973], ["F", "8j", 0.0567, 0.218, 0.2321]], "relaxed_in": "r²SCAN+rVV10", "starting_structure": "a calculated one from the Alexandria database"}, "ground_state": {"method": "r²SCAN+rVV10", "program": "dft", "energy_above_hull_meV_per_atom": 57, "magnetic_order": "none"}, "notes_on_the_results": {"notes": ["Without the coupling, neither edge is a threefold level that lies clear of the other bands, so no split-off energy is given."]}, "run_times": {"this_property": ["r²SCAN single point, 2 runs (9 atoms): 6 s (48 k-points) and 11 s (192 k-points) on 4 vCPUs (AMD EPYC).", "r²SCAN single point with band energies, 2 runs (9 atoms, 48 k-points): 5 s (bands at 10 k-points) and 13 s (bands at 79 k-points) on 4 vCPUs (AMD EPYC).", "r²SCAN+SOC single point with band energies (9 atoms, 48 k-points, with a search for the band edges over many further k-points): 12 s on 16 vCPUs (Intel Xeon).", "Together these used 5.5 vCPU-minutes."]}}